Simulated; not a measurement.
{"fragment": "SiC", "formula": "SiC", "face": "RuAl(100)", "about": "Part of a survey of atoms and small clusters of C, B, Si and P, some with N or O, which a precursor or co-reactant might leave in the thermal atomic layer deposition of RuAl on itself. The slab was cut from the crystal at rev-vdW-DF2's lattice (a = 2.993 Å), and is 8.8 Å thick, with its lowest 57% of atoms held and Al outermost. In rev-vdW-DF2 it had the lowest surface energy of 8 endings of 5 low-index faces that aren't polar, each in its smallest cell, at chemical potentials midway between those of the film's equilibria with its two neighbouring solids. In rev-vdW-DF2's tests of this slab with Cl, CO and an adatom, a finer k-mesh than the energies' moved an energy of adsorption by up to 0.02 eV (0.9%), a wider cell (where the site was the same) by 0.02 eV (0.9%), and more held layers by 0.02 eV (1.2%), where the percentages are of those energies' mean size.", "method": "Plane-wave PAW DFT. rev-vdW-DF2 made the structures and vibrations, from starts that learned potentials proposed, and r²SCAN+rVV10, optB88-vdW and RPBE are single points on those structures. optB88-vdW is close kin to rev-vdW-DF2, so their agreement shows little, and RPBE has no dispersion, so it binds large fragments too weakly. A star marks what is adsorbed. Each fragment is alone in its cell on a clean face, where a film that grows is crowded and rough. Energies are electronic, with no zero-point energy unless they say so. The slab is Al48Ru36, with its lowest 48 atoms held, in a cell of 1.07 nm² by 25 Å, with a dipole correction. Its k-mesh is 2×2 shifted for structures and 3×3 for energies, which are extrapolated from a Gaussian smearing of 0.2 eV. Each energy had a search for lower electronic states. rev-vdW-DF2's also tested for a magnet, and the other methods have spin only where it found one. Free molecules and solids were relaxed in rev-vdW-DF2 too, in cells and meshes of their own, and each method has one cutoff for them and the slab. Atoms count as bonded within 1.22 times the sum of their covalent radii plus 0.1 Å, and hollows of different stacking aren't told apart. Wavenumbers are with the slab held still, so by the reduced mass the stretch of a bond to one of its atoms is too low, by up to about half where that atom is much the lighter.", "search": "The learned potential PET-MAD relaxed 40 starts, which were made by docking it at random sites. It then tried 16 changes to the lowest. Another learned potential relaxed 48 more starts. DFT relaxed 3 of the proposed structures.", "known_errors": ["Against 9 binding energies of H, O and small molecules on Ru, Rh and Ir, derived from measurements, the mean absolute error was 0.33 eV (29% of the mean size) in rev-vdW-DF2, 0.49 (43%) in r²SCAN+rVV10, 0.33 (29%) in optB88-vdW and 0.29 (25%) in RPBE. In rev-vdW-DF2, all of them were too strong. RPBE's error is mostly that of NH₃ and two alkanes, which it binds too weakly or not at all. In rev-vdW-DF2, 7 differences between them of over 0.2 eV (0.61 on average) were 25% off, and 100% had the right sign. So rev-vdW-DF2 missed our pass mark (0.2 eV and 25%, with differences under 50% off and 85% right in sign). Trends between faces are barely tested. No measured case had a halogen, a precursor or a large ligand, or was on Mo or a compound.", "No measured case had B, Si, P, a bare cluster or a C–C scission, and the error in an energy of formation grows with each atom.", "A random 75 early fragments were searched again, about three times as hard and from another seed. In rev-vdW-DF2 that found a state over 0.1 eV lower (3% of a mean formation energy) in 6 of them, by at most 0.8 eV. The larger ones among them had had about 50 to 65 starts on PET-MAD, where later ones have 112."], "formation_energy_eV": {"reaction": "CH4(g) + SiH4(g) → SiC* + 4 H2(g)", "rev-vdW-DF2": 2.24, "r²SCAN+rVV10": 2.56, "optB88-vdW": 2.32, "RPBE": 2.81, "range": "0.57 eV, 23% of their mean size (0.32 eV without RPBE)", "signs": "agree"}, "in_rev-vdW-DF2": {"bonded": "C to 2 Al and 2 Ru; Si to 4 Al and 1 Ru", "bonds_to_the_slab_Å": {"C1–Al(s)": [1.9, 1.9], "C1–Ru(s)": [2.17, 2.27], "Si2–Al(s)": [2.54, 2.55, 2.8, 2.8], "Si2–Ru(s)": [2.73]}, "own_bonds_Å": {"C1–Si2": 1.86}, "bader_charge_e": -2.34, "bader_charges_e": {"C1": -2.29, "Si2": -0.05}, "work_function_eV": {"clean": 3.36, "with_it": 3.82}, "d_band_centre_of_the_bonded_atoms_when_clean_eV": -1.24, "largest_move_of_a_slab_atom_Å": 0.4, "wavenumbers_cm-1": "173 215 243 345 703 793", "poses_and_their_eV_above_it_on_the_structures_mesh": [["C to 2 Al and 2 Ru; Si to 4 Al and 1 Ru", 0.0], ["C to 4 Al and 1 Ru; Si to 2 Al", 0.25]], "structure_Å": "C1 0.00 0.00 0.56; Si2 1.32 -0.88 1.54; Ru(s) -1.18 0.78 -1.08; Ru(s) 1.20 -0.80 -1.19; Al(s) 1.03 1.54 0.17; Al(s) -1.03 -1.55 0.17; Al(s) 1.61 -2.95 0.09; Al(s) 3.35 -0.35 0.09"}, "run_times": ["a search for a fragment's poses with the learned potential PET-MAD (86 atoms): 190 s on 16 vCPUs (Intel Xeon).", "relaxations with a learned potential, and not DFT (86 atoms): 5 s on one shared H100.", "rev-vdW-DF2 relaxation of a slab, 4 runs (84 to 86 atoms): 28 to 397 s each on 16 vCPUs (AMD EPYC, Intel Xeon).", "rev-vdW-DF2 single point on a slab, with a search for lower electronic states, 3 runs (84 to 86 atoms): 19 to 241 s each on 16 vCPUs (AMD EPYC).", "r²SCAN+rVV10 single point on a slab, with a search for lower electronic states, 2 runs (84 to 86 atoms): 89 to 117 s each on 16 vCPUs (AMD EPYC).", "optB88-vdW single point on a slab, with a search for lower electronic states, 2 runs (84 to 86 atoms): 40 to 42 s each on 16 vCPUs (AMD EPYC).", "RPBE single point on a slab, with a search for lower electronic states, 2 runs (84 to 86 atoms): 21 to 29 s each on 16 vCPUs (AMD EPYC).", "rev-vdW-DF2 force constants of an adsorbate by finite differences in the DFT code (86 atoms): 150 s on 16 vCPUs (AMD EPYC)."]}